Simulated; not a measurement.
{"formula": "MgIn8", "space_group": "I4/mmm", "property": "surface energy and work function", "of": {"face": "(1 1 0)", "termination": "3 In, with MgIn2 at 2.31 Å beneath it as cut"}, "method": {"name": "r²SCAN on a slab", "program": "dft", "known_error": "In our r²SCAN tests, work functions were 0.2 eV too low on average and up to 0.7 (37 faces of 16 crystals), and five elements' mean surface energies within 21% of measurement; compounds' are untested."}, "notes": ["The surface stress is rough: in our test on one face of a metal, it went from 0.8 to 1.9 N/m with the mesh and the thickness.", "The cut breaks 36.8 In–In (3.32 to 3.35 Å) bonds per nm², for the two new faces together.", "The slab is bare and stoichiometric. A learned potential (PET-OMat) chose its cut and starting positions, from which r²SCAN relaxed it. A reconstruction may have been missed, and no other thickness was tried."], "caution": "Some of these results are doubtful; see the notes after them.", "structure": {"cell": {"a": 9.894, "c": 4.666}, "sites": [["Mg", "2a", 0, 0, 0], ["In", "8h", 0.3359, 0.3359, 0], ["In", "8i", 0.3305, 0, 0]], "relaxed_in": "r²SCAN", "starting_structure": "a calculated one from the Alexandria database", "slab": {"atoms": 18, "thickness_A": 14.0, "surface_cell": {"a": 4.67, "b": 7.37, "gamma": 71.6}}}, "values": {"surface_energy_J_per_m2": 0.37, "work_function_eV": 4.13, "tensile_surface_stress_averaged_over_directions_N_per_m": 1.6, "outer_atoms_move_out_from_slab_middle_A": {"In": 0.06}}, "ground_state": {"method": "r²SCAN", "program": "dft", "energy_above_hull_meV_per_atom": 24, "magnetic_order": "none"}, "notes_on_the_results": {"notes": ["The atoms of so soft a crystal can stay where the learned potential left them, with forces under the limit, so the outer atoms' moves are unsure."]}, "run_times": {"this_property": ["The learned potential PET-OMat, first guess at the structure, which DFT may not use (9 atoms): 11 s on 4 vCPUs (Intel Xeon).", "The learned potential PET-OMat, screening and relaxations of candidate slabs, 3 runs (at most 112 atoms): from 32 s (1 face) to 2.5 min (12 faces) on 16 vCPUs (AMD EPYC), summing to 4.1 min.", "r²SCAN relaxation in a fixed cell, 4 runs (cell with vacuum): from 29 s (27 atoms, 32 k-points, 4 steps) to 3.5 min (54 atoms, 16 k-points, 5 steps) on 16 vCPUs (Intel Xeon), summing to 5.7 min.", "r²SCAN single point, 7 runs: from 42 s (9 atoms, 1,440 k-points) to 2.2 min (54 atoms, 36 k-points, cell with vacuum) on 16 vCPUs (Intel Xeon), summing to 8.4 min.", "r²SCAN single point (9 atoms, 900 k-points): 51 s on 4 vCPUs (Intel Xeon).", "Together these used 4.9 vCPU-hours.", "These runs were for 4 cuts of its faces together."]}}